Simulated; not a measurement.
{"molecule": "Te(SiH3)Cl", "what": "The cross section and rate for the ionisation of chloro(silyl)tellurium by electrons, with its polarisability, in the gas", "formula": "H3ClSiTe", "ligands": {"SiH3": "silyl"}, "about": "Each species is calculated as one molecule in vacuum, in its lowest form found. Molecules are chosen to fill series, and some have never been made.", "series": ["The ions of M(SiH3)Cl, in the gas", "The ions of TeClX, in the gas", "The ions of Te(SiH3)X, in the gas", "The ions of Te(SiH3)₂₋ₙClₙ, in the gas"], "method": {"structure": "The lowest form found of the neutral, a singlet, from starts that the learned potential OrbMol-v2 proposed. It was relaxed in ωB97X-D3(BJ), in PySCF.", "cross_section": "The binary-encounter-Bethe (BEB) model of Kim and Rudd (Phys. Rev. A 50, 3954), a formula with no fitted constant, on the binding and kinetic energies of Hartree–Fock orbitals from PySCF 2.15.1. Those are in def2-TZVP. The level with the largest share (93%) of the orbital that ωB97X-D3(BJ)'s ion lacks is moved to ωB97M-V's vertical ionisation energy, as is any that lies above that, and the others keep Hartree–Fock's energies, which are often too deep. The rates depend strongly on those levels, so they're rougher than the peak. It's the total over all the ions that a collision gives, but leaves out excitation followed by autoionisation. Orbitals of like energies are listed together. Atoms beyond Ne have that basis uncontracted, and SBKJC core potentials, after Huo and Kim (Chem. Phys. Lett. 319, 576). Ionisation from those cores is left out.", "on_G₀W₀'s_levels": "The same sum, on ωB97X-D3(BJ)'s orbitals in that basis, with their binding energies from PySCF's G₀W₀ (density-fitted, by analytic continuation), and with no level moved. Each estimates a band of the photoelectron spectrum, without spin–orbit coupling, though beyond about 20 eV a real band often breaks up into satellites. Levels that DFT puts deeper than 40 eV only keep DFT's energies, and are marked so. A level's make-up is Löwdin's, in the free atoms' orbitals.", "dipole_and_polarisability": "ωB97M-V without its VV10 term, in PySCF, with all electrons in x2c-TZVPPall and diffuse functions. The polarisability is the electronic part alone, from the dipole in small static fields."}, "checks_against_measurements": ["On 13 measured peak cross sections of main-group molecules (etchants, CO2 and halides of Si, Ga, Ge and Sn), BEB on Hartree–Fock's levels is off by a mean of 1.54 Å² (20.6%), and it misses the limits that were set beforehand (20% in values, 50% in their differences, and 85% of those with the right sign). Its mean signed error is -9.8%, and its largest is 3.71 Å². Its differences between related molecules are 38% off, and 10 of the 11 that are clearly not zero have the right sign. On those 13, BEB on G₀W₀'s levels is off by 22.7%, and misses the limits too. On 7 more (alcohols, oxides of nitrogen and C2H2), which are too few to judge, the two are off by 12.5% and 20.6%, or 16.1% and 19.5% with a rough value for SiMe4.", "The rates, and the cross sections away from the peak, aren't checked.", "On 240 measured photoelectron bands up to 20 eV, of 50 small closed-shell molecules with no metal (matched in order), G₀W₀ is off by a mean of 0.24 eV (1.6%) and at most 1.0 eV, which passes the limit of 3% that was set beforehand. On 58 measured first bands of closed shells, many with heavy atoms, G₀W₀ is off by a mean of 0.15 eV (1.3%) and at most 0.5 eV, which passes the limit of 3% that was set beforehand. Radicals' aren't checked.", "On 16 measured polarisabilities (of hydrides, halides, three metallocenes and OsO4), ωB97M-V is off by a mean of 0.31 Å³ (3.6%), which passes the limit of 6% that was set beforehand, as do its trends. It had no case like this one, so this counts as unchecked."], "vertical_ionisation_energy_eV": {"ωB97M-V": 8.65, "PBE0-D3(BJ)": 8.58, "r²SCAN-D4": 8.51, "B2GP-PLYP-D3(BJ)": 8.6, "CCSD(T)": 8.67}, "Hartree–Fock_orbitals_[binding_eV,kinetic_eV,electrons]": [[8.7, 14.0, 2, "moved to the ionisation energy"], [10.7, 16.5, 2], [13.0, 20.3, 4], [13.5, 19.1, 2], [14.1, 14.7, 4], [19.3, 10.6, 2], [22.5, 9.7, 2], [29.6, 13.4, 2]], "BEB_cross_section_Å²": {"10 eV": 0.399, "12 eV": 1.17, "15 eV": 2.92, "20 eV": 6.13, "30 eV": 10.0, "50 eV": 12.5, "70 eV": 12.5, "100 eV": 11.5, "200 eV": 8.48, "500 eV": 4.69, "1000 eV": 2.77}, "its_peak": {"eV": 59, "Å²": 12.6}, "BEB_rate_coefficient_for_Maxwellian_electrons_m³_per_s": {"kT = 2 eV": {"value": 6.1e-16, "with_the_methods'_highest_and_lowest_ionisation_energies": [6e-16, 6.5e-16]}, "kT = 3 eV": {"value": 4.1e-15, "with_the_methods'_highest_and_lowest_ionisation_energies": [4.1e-15, 4.3e-15]}, "kT = 5 eV": {"value": 2.3e-14, "with_the_methods'_highest_and_lowest_ionisation_energies": [2.3e-14, 2.4e-14]}, "kT = 10 eV": {"value": 1e-13, "with_the_methods'_highest_and_lowest_ionisation_energies": [1e-13, 1.1e-13]}}, "on_G₀W₀'s_levels": {"G₀W₀_levels_[binding_eV,kinetic_eV,electrons,make-up]": [[8.6, 14.8, 2, "80% Te 5p"], [10.4, 17.8, 2, "37% Te 5p, 34% Cl 3p"], [12.1, 20.8, 2, "79% Cl 3p"], [12.3, 18.7, 2, "51% Cl 3p"], [12.8, 18.1, 2, "47% Cl 3p"], [13.2, 14.2, 2, "47% H 1s, 36% Si 3p"], [13.5, 16.0, 2, "28% H 1s, 28% Cl 3p"], [17.8, 10.4, 2, "36% Si 3s, 35% H 1s"], [20.0, 10.2, 2, "54% Te 5s"], [25.1, 13.2, 2, "80% Cl 3s"]], "BEB_cross_section_Å²": {"10 eV": 0.419, "12 eV": 1.25, "15 eV": 3.46, "20 eV": 6.94, "30 eV": 11.2, "50 eV": 13.7, "70 eV": 13.6, "100 eV": 12.5, "200 eV": 9.11, "500 eV": 5.01, "1000 eV": 2.95}, "its_peak": {"eV": 57, "Å²": 13.8}, "BEB_rate_coefficient_for_Maxwellian_electrons_m³_per_s": {"kT = 2 eV": 6.9e-16, "kT = 3 eV": 4.7e-15, "kT = 5 eV": 2.6e-14, "kT = 10 eV": 1.2e-13}, "agreement": "Its first level, at 8.57 eV, is 1% below ωB97M-V's vertical ionisation energy. Its peak is 9% above that on Hartree–Fock's levels, and its rate at kT = 3 eV is 14% above theirs."}, "in_ωB97M-V": {"dipole_moment_D": 2.05, "mean_polarisability_Å³": 12.6}, "atoms_in_ωB97X-D3(BJ)_Å": "Te 0.000 0.000 0.000; Si -0.876 0.149 -2.306; H -1.557 1.465 -2.371; H 0.235 0.088 -3.279; H -1.833 -0.951 -2.546; Cl 0.846 -2.147 -0.369", "run_times": ["ωB97X-D3(BJ) relaxations of a neutral species, with its vibrations, and its single points in four functionals and with spin–orbit coupling, and its ions at that structure, its Hartree–Fock orbitals and its dipole in small fields, in PySCF (6 atoms): 221 s on 4 vCPUs (AMD EPYC).", "ωB97X-D3(BJ) single points of a neutral and its cation, with the neutral's Hartree–Fock orbitals and G0W0 levels, in PySCF (6 atoms): 41 s on 4 vCPUs (AMD EPYC)."]}